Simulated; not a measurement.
{"formula": "KTlAgCl4", "space_group": "Cmcm", "property": "orbital make-up of the electronic states", "method": {"name": "r²SCAN+rVV10, with Löwdin's projections of the states", "program": "our DFT code", "known_error": "In our tests on 61 crystals, our DFT code and VASP agreed within 0.05 eV on a centre and 1 point on a share nine times in ten, but another choice of orbitals often changes a share by 10 to 60% of itself, and typically moves a centre by 0.1 eV, or by 0.3 for an early metal's d and 0.7 for a metal's p."}, "notes": ["Our DFT code projects the states on free atoms' orbitals, made orthogonal by Löwdin's method, and our own script averages over energy, so counts and shares are approximate.", "A shell's centre is the mean energy of the middle 80% of its filled states, over all its element's atoms, and its marks are the means around their 10% and 90% points. Its count includes its share of the bonds, so a formally empty shell has one too.", "Energies are from the Fermi level, and states are counted down to −12 eV, or −17 for K 3p, Tl 6s, Tl 6p and Cl 3p. A shell may have gaps between its marks, so its centre is a mean and needn't be a level. Weight in a distant band can pull a mark far out, and the centre too.", "Densities of states are of both spins, and are converged to about 5%, except beside narrow peaks and in dips. Those at the Fermi level are averaged over about 0.1 eV, so beside a steep edge they take in its tail.", "The empty d shell of K isn't projected on, though those of Ca, Sr and Ba are. So the other atoms' figures take in part of that weight, and can read up to about a fifth higher than they would beside one of those three.", "The rest of the states lies in shells that aren't named, such as most elements' outer s, or in no orbital, as between the atoms. Most metals' empty p shells aren't projected on, so their neighbours' counts and shares take in part of that weight.", "These states are calculated without spin–orbit coupling, which would split Tl 6p."], "values": {"filled_shells": {"K 3p": {"electrons_per_atom": 6.0, "centre_eV": -12.48, "lower_mark_eV": -12.5, "upper_mark_eV": -12.4}, "Tl 6s": {"electrons_per_atom": 1.9, "centre_eV": -3.51, "lower_mark_eV": -5.1, "upper_mark_eV": -0.9}, "Tl 6p": {"electrons_per_atom": 0.7, "centre_eV": null, "lower_mark_eV": null, "upper_mark_eV": -1.5}, "Ag 4d": {"electrons_per_atom": 9.5, "centre_eV": -3.61, "lower_mark_eV": -5.2, "upper_mark_eV": -1.5}, "Cl 3p": {"electrons_per_atom": 5.5, "centre_eV": -2.33, "lower_mark_eV": -4.8, "upper_mark_eV": -1.1}}, "states_at_the_fermi_level_per_eV_per_atom": 0.36, "mean_states_per_eV_per_atom_in_ranges_from_the_fermi_level": {"−1.5 to 0 eV": 0.64, "−0.3 to 0 eV": 0.41, "0 to 0.3 eV": 0.32, "0 to 1.5 eV": 0.096}, "shares_at_the_fermi_level_percent": {"Cl 3p": 62, "Ag 4d": 30, "Tl 6s": 4, "Tl 6p": 1, "the rest": 3}, "states_at_the_fermi_level_per_eV_per_atom_of_its_element": {"Tl 6s": 0.098, "Tl 6p": 0.033, "Ag 4d": 0.75, "Cl 3p": 0.39}}, "structure": {"cell": {"a": 6.998, "b": 15.757, "c": 7.013}, "sites": [["K", "4c", 0, 0.1115, 0.25], ["Tl", "4c", 0, 0.3947, 0.25], ["Ag", "4c", 0, 0.7513, 0.25], ["Cl", "4c", 0, 0.5844, 0.25], ["Cl", "4c", 0, 0.9174, 0.25], ["Cl", "8d", 0.25, 0.25, 0]], "relaxed_in": "r²SCAN+rVV10", "starting_structure": "a calculated one from the Alexandria database"}, "ground_state": {"method": "r²SCAN+rVV10", "program": "our DFT code", "energy_above_hull_meV_per_atom": 67, "magnetic_order": "none"}, "notes_on_the_results": {"notes": ["Part of Tl 6p lies far down, among the s bands, which pull its lower mark down to −14.8 eV, and can pull its centre too, which comes out at −5.03 eV, so neither is given as a value.", "Within 1.5 eV of the Fermi level the density of states, per eV and atom and averaged over about 0.1 eV, is highest (2.22) at the lower end of that range. Within 1.5 eV of the Fermi level it is lowest (0.000) at the upper end of that range."]}, "run_times": {"this_property": ["Our DFT code, r²SCAN+rVV10 single point with density of states (14 atoms, 180 k-points, 1,210-point k-mesh for the density of states): 89 s on 16 vCPUs (Intel Xeon)."]}}